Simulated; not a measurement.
{"formula": "CrSbS2", "space_group": "Pc", "property": "Bader charges", "method": {"name": "r²SCAN+rVV10, with Bader's analysis of the density", "program": "our DFT code", "known_error": "In our tests on over 100 crystals, our DFT code's and VASP's mean charges of an element differed by 0.01 e in the median, and by about 0.3 e at most, in perchlorates, where our DFT code's match a calculation with all the electrons."}, "notes": ["A Bader charge is not an oxidation state: in a salt it's usually smaller, and in an alloy it also counts how the atoms share the space.", "Our own script averages the atoms' charges, and gives any maximum of the density on a bond between two like atoms of a non-metal or metalloid to those atoms.", "Electrons between the atoms, as in an electride, count as an atom's unless the density has a maximum there.", "The values leave out spin–orbit coupling.", "The remaining notes are on the crystal's structure and ground state.", "Without a U, r²SCAN+rVV10 can turn an insulating sulfide or selenide with moments into a metal, as r²SCAN did GaV₄S₈ in our tests, though most such metals had no gap in HSE06 either.", "r²SCAN+rVV10 can give a metal moments that are too large, or that the real one lacks, and can choose the wrong order."], "caution": "The crystal's structure or ground state is in some doubt; see the notes after the results.", "structure": {"cell": {"a": 7.951, "b": 3.349, "c": 6.096, "beta": 96.03}, "sites": [["Cr", "2a", 0, 0.2409, 0], ["Sb", "2a", 0.4933, 0.4337, 0.7449], ["S", "2a", 0.1681, 0.2677, 0.6961], ["S", "2a", 0.8335, 0.267, 0.3037]], "relaxed_in": "r²SCAN+rVV10", "starting_structure": "a calculated one from the Alexandria database"}, "values": {"mean_charges_e": {"Cr": 1.4, "Sb": 0.48, "S": -0.94}, "mean_basin_volumes_Å3": {"Cr": 9.3, "Sb": 27.3, "S": 22.0}}, "ground_state": {"method": "r²SCAN+rVV10", "program": "our DFT code", "energy_above_hull_meV_per_atom": 40, "magnetic_order": "antiferromagnetic"}, "notes_on_the_results": {"notes": ["The remaining notes are on the crystal's structure and ground state.", "The crystal's relaxation began in space group P3m1 with 4 atoms in the primitive cell, and didn't keep that symmetry.", "The pattern of the opposed spins is in doubt, since the order that was lowest in rougher runs seems to lack a change of structure by which the ground state gained.", "Against the structure on which the magnetic orders were first compared, the lowest one's relaxation strains the crystal by up to 6.3% and shifts atoms by up to 2.40 Å."]}, "run_times": {"this_property": ["Our DFT code, r²SCAN+rVV10 single point with Bader charges (16 atoms, 1,000 k-points, spin-polarised): 98 s on 16 vCPUs (AMD EPYC)."]}}